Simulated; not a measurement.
{"formula": "Mg15Si", "space_group": "P-6m2", "property": "phonon spectrum", "method": {"name": "harmonic phonons by finite displacements in r²SCAN", "program": "The DFT code for the forces and phonopy 4.13 for the interpolation, with our own scripts for the force constants and sums", "known_error": "In our tests on crystals that r²SCAN makes metals without moments, the entropy at 298 K was typically 2% from the measured one and at worst 13% too low (13 crystals), the highest optical frequency at Γ, without any longitudinal shift, typically 4% and at worst 14% (14), and the zone's boundary wasn't tested."}, "notes": ["The force constants are from frozen waves at 4 distinct wavevectors, on a superlattice that is at least 12 Å across. The softest waves were calculated again with more k-points.", "The electrons are smeared by 0.15 eV, which weakens any anomaly that comes from the Fermi surface.", "The sums over the modes are given whether or not the crystal survives to each temperature, and leave out anharmonicity, thermal expansion and the electrons' part.", "The k-points can move a metal's low modes far: in our tests a denser mesh raised one by half in one metal, and made a large imaginary one real in another.", "An instability that the Fermi surface causes between the calculated wavevectors could be missed, as could a weak one to a uniform strain.", "The Debye temperature is that of a Debye spectrum with the same mean frequency, and can lie far from the usual one, which rests on the sound waves.", "The dispersion's lines are in the reciprocal axes of the conventional cell, and run from Γ up to the wave that doubles the primitive cell. A point with * is interpolated, which is least sure for the lowest branches, and can make a real mode imaginary."], "structure": {"cell": {"a": 6.283, "c": 10.193}, "sites": [["Mg", "1a", 0, 0, 0], ["Mg", "2h", "1/3", "2/3", 0.2478], ["Mg", "3j", 0.5016, 0.4984, 0], ["Mg", "3k", 0.4974, 0.5026, 0.5], ["Mg", "6n", 0.8354, 0.1646, 0.2578], ["Si", "1b", 0, 0, 0.5]], "relaxed_in": "r²SCAN", "starting_structure": "a calculated one from the Alexandria database"}, "values": {"has_imaginary_modes": false, "highest_frequency_cm-1": 281, "optical_frequencies_at_gamma_cm-1": [71, 90, 90, 95, 95, 113, 113, 126, 134, 134, 144, 144, 149, 149, 158, 160, 165, 165, 171, 171, 176, 176, 176, 177, 194, 196, 196, 198, 201, 206, 223, 223, 231, 231, 252, 256, 258, 258, 264, 265, 265, 276, 277, 277, 281], "frequencies_at_zone_boundary_cm-1": {"A": [51, 51, 53, 53, 71, 92, 101, 101, 105, 119, 119, 128, 128, 144, 148, 148, 150, 150, 151, 153, 157, 157, 177, 177, 185, 186, 186, 190, 194, 195, 195, 204, 214, 214, 234, 234, 244, 245, 257, 259, 259, 266, 266, 267, 273, 274, 274, 275], "M": [63, 82, 91, 92, 108, 117, 120, 120, 120, 123, 131, 143, 150, 152, 156, 156, 157, 159, 161, 162, 165, 176, 180, 181, 181, 185, 186, 202, 203, 204, 212, 213, 213, 214, 223, 225, 227, 229, 230, 239, 244, 246, 248, 251, 262, 263, 263, 264], "L": [67, 95, 96, 100, 105, 107, 108, 114, 116, 132, 136, 137, 140, 144, 153, 158, 164, 166, 166, 171, 175, 177, 180, 185, 190, 193, 195, 195, 200, 200, 202, 206, 210, 212, 215, 215, 220, 228, 237, 246, 247, 249, 250, 254, 260, 261, 262, 265]}, "dispersion_cm-1": {"(ζ, 0, 0)": {"ζ = 0": [0, 0, 0, 71, 90, 90, 95, 95, 113, 113, 126, 134, 134, 144, 144, 149, 149, 158, 160, 165, 165, 171, 171, 176, 177, 177, 177, 193, 196, 196, 198, 201, 206, 223, 223, 231, 231, 252, 256, 258, 258, 264, 265, 265, 276, 277, 277, 281], "ζ = 1/4*": [47, 48, 77, 90, 102, 104, 106, 113, 115, 122, 126, 139, 139, 142, 146, 150, 155, 157, 159, 159, 165, 165, 168, 176, 177, 185, 190, 197, 202, 202, 204, 205, 208, 222, 223, 225, 231, 243, 246, 249, 252, 253, 258, 259, 268, 270, 271, 275], "ζ = 1/2": [63, 82, 91, 92, 108, 117, 120, 120, 120, 123, 131, 143, 150, 152, 156, 156, 157, 159, 161, 162, 165, 176, 180, 181, 181, 185, 186, 202, 203, 204, 212, 213, 213, 214, 223, 225, 227, 229, 230, 239, 244, 246, 248, 251, 262, 263, 263, 264]}, "(ζ, ζ, 0)": {"ζ = 0": [0, 0, 0, 71, 90, 90, 95, 95, 113, 113, 126, 134, 134, 144, 144, 149, 149, 158, 160, 165, 165, 171, 171, 176, 177, 177, 177, 193, 196, 196, 198, 201, 206, 223, 223, 231, 231, 252, 256, 258, 258, 264, 265, 265, 276, 277, 277, 281], "ζ = 1/3*": [81, 92, 94, 104, 105, 109, 116, 120, 128, 132, 136, 137, 144, 146, 146, 149, 159, 161, 161, 167, 168, 172, 173, 182, 186, 188, 192, 202, 205, 212, 217, 218, 220, 221, 222, 225, 227, 232, 236, 236, 237, 237, 239, 252, 255, 257, 259, 259], "ζ = 1/2": [63, 82, 91, 92, 108, 117, 120, 120, 120, 123, 131, 143, 150, 152, 156, 156, 157, 159, 161, 162, 165, 176, 180, 181, 181, 185, 186, 202, 203, 204, 212, 213, 213, 214, 223, 225, 227, 229, 230, 239, 244, 246, 248, 251, 262, 263, 263, 264]}, "(0, 0, ζ)": {"ζ = 0": [0, 0, 0, 71, 90, 90, 95, 95, 113, 113, 126, 134, 134, 144, 144, 149, 149, 158, 160, 165, 165, 171, 171, 176, 177, 177, 177, 193, 196, 196, 198, 201, 206, 223, 223, 231, 231, 252, 256, 258, 258, 264, 265, 265, 276, 277, 277, 281], "ζ = 1/4*": [26, 26, 51, 71, 75, 75, 101, 101, 115, 115, 124, 132, 132, 144, 144, 152, 153, 153, 156, 158, 158, 162, 176, 176, 180, 180, 181, 183, 195, 195, 198, 205, 218, 218, 225, 233, 233, 253, 254, 259, 259, 265, 265, 266, 274, 276, 276, 278], "ζ = 1/2": [51, 51, 53, 53, 71, 92, 101, 101, 105, 119, 119, 128, 128, 144, 148, 148, 150, 150, 151, 153, 157, 157, 177, 177, 185, 186, 186, 190, 194, 195, 195, 204, 214, 214, 234, 234, 244, 245, 257, 259, 259, 266, 266, 267, 273, 274, 274, 275]}}, "density_of_states": {"bin_width_cm-1": 20, "percent_of_modes": [0, 0, 1, 3, 4, 9, 8, 13, 11, 11, 10, 10, 11, 8, 0]}, "mean_frequency_cm-1": 180, "mean_frequency_by_element_cm-1": {"Mg": 184, "Si": 120}, "debye_temperature_of_the_mean_frequency_K": 345, "widest_gap_cm-1": 0, "zero_point_energy_meV_per_atom": 33.5, "vibrational_free_energy_meV_per_atom": {"50 K": 33, "100 K": 30, "200 K": 14, "298 K": -13, "600 K": -138, "1000 K": -364}, "vibrational_entropy_J_per_K_mol_atoms": {"50 K": 2.1, "100 K": 8.9, "200 K": 21.8, "298 K": 30.8, "600 K": 47.6, "1000 K": 60.2}, "isochoric_heat_capacity_J_per_K_mol_atoms": {"50 K": 5.4, "100 K": 14.7, "200 K": 21.5, "298 K": 23.3, "600 K": 24.5, "1000 K": 24.8}, "isochoric_specific_heat_at_298_K_J_per_g_K": 0.95, "mean_on_site_force_constant_N_per_m": {"Mg": 53, "Si": 25}, "rms_displacement_along_one_axis_at_298_K_Å": {"Mg": 0.122, "Si": 0.148}, "rms_displacement_along_one_axis_at_0_K_Å": {"Mg": 0.066, "Si": 0.073}, "rms_displacement_by_axis_at_298_K_Å": {"Mg": {"c": 0.121, "perpendicular to c": 0.122}, "Si": {"c": 0.155, "perpendicular to c": 0.144}}}, "ground_state": {"method": "r²SCAN", "program": "dft", "energy_above_hull_meV_per_atom": 68, "magnetic_order": "none"}, "notes_on_the_results": {"notes": ["The zone's boundary is listed only where a wave doubles the cell. The softest mode there has 100% of its kinetic energy on Mg, and moves the atoms mostly perpendicular to c. Mg moves furthest.", "The spectrum has no gap wider than 6 cm⁻¹."]}, "run_times": {"this_property": ["r²SCAN single point, 58 runs: from 18 s (16 atoms, 384 k-points) to 10 min (32 atoms, 192 k-points) on 16 vCPUs, summing to 2.2 h.", "phonopy, phonon spectrum and thermal properties from given force constants (16 atoms): 2 s on 4 vCPUs (AMD EPYC).", "phonopy, phonon density of states from given force constants (16 atoms): 2 s on 4 vCPUs (AMD EPYC).", "phonopy, phonon dispersion from given force constants (16 atoms): 2 s on 4 vCPUs (AMD EPYC).", "Together these used 35 vCPU-hours."]}}